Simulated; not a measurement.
{"formula": "ScTiTa2C4", "space_group": "P2/m", "property": "optical response and colour of a metal", "method": {"name": "r²SCAN", "program": "dft", "known_error": "In our tests on 21 metals, its reflectance near 633 nm missed the measured one by 4 percentage points in the median, but by 19 to 28 in copper, TiN and AuAl₂, and in an earlier test by 38 in VN."}, "notes": ["The spectrum is that of independent particles, without local fields or spin–orbit coupling. The free electrons' damping isn't calculated, but taken as 0.1 eV. The transitions between bands are smeared by 0.1 eV, and their lifetimes, which would smooth peaks and dips, are left out.", "A reflectance is a flat surface's at normal incidence, and the colour is that of its mirror reflection in daylight. They and ε are means over polarisations. The film is free-standing and has that mean ε, and the sunlight is AM1.5G. The sphere is far smaller than the wavelength, and a value for a range is a mean over photon energy.", "The lowest plasmon is taken as the first energy at which ε₁ rises through zero with an ε₂ under 2, or under 5 if that zero is sharp. The strongest peak of energy loss can lie far higher. Over 8 eV ε₁ often grazes zero, so the plasmon can be many eV wide, and another zero could have counted. Its energy hasn't been tested against measurement."], "structure": {"cell": {"a": 5.468, "b": 3.154, "c": 5.477, "beta": 109.35}, "sites": [["Sc", "1a", 0, 0, 0], ["Ti", "1e", 0.5, 0.5, 0], ["Ta", "1f", 0, 0.5, 0.5], ["Ta", "1g", 0.5, 0, 0.5], ["C", "2m", 0.2543, 0, 0.747], ["C", "2n", 0.2588, 0.5, 0.259]], "relaxed_in": "r²SCAN", "starting_structure": "a calculated one from the Alexandria database"}, "values": {"unscreened_plasma_energy_of_free_electrons_eV": 5.26, "polarisation_of_plasmon_and_onset": "none, as they are those of the mean ε", "lowest_plasmon_eV": 22.44, "interband_onset_eV": null, "reflectance_percent": {"450 nm": 44, "550 nm": 43, "633 nm": 40, "650 nm": 39}, "permittivity_at_633_nm": {"ε1": 10, "ε2": 12}, "interband_ε2": {"0.5 eV": 11, "0.75 eV": 8.8, "1 eV": 7.6, "1.25 eV": 7.4, "1.5 eV": 7.8, "2 eV": 12, "3 eV": 14, "5 eV": 11}, "colour_CIELAB": {"L*": 71, "a*": -1, "b*": -2, "C*": 2}, "sunlight_absorbed_by_an_opaque_piece_percent": 52, "daylight_through_a_10_nm_film_percent": 30, "width_of_hyperbolic_range_eV": 0.0, "absorption_of_a_small_sphere_in_water_um2_per_um3": {"400 to 700 nm": 11, "700 to 1350 nm": 10}, "mean_interband_ε2_from_800_to_2500_nm": 8.2}, "ground_state": {"method": "r²SCAN", "program": "dft", "energy_above_hull_meV_per_atom": 14, "magnetic_order": "none"}, "notes_on_the_results": {"notes": ["The mean ε₁ first rises through zero at 1.29 eV, but with an ε₂ of 8.7 that is too damped to count as a plasmon. The lowest zero that is sharp, or has little loss, is the plasmon at 22.44 eV.", "Up to 8 eV, the mean ε₂ of the transitions between bands has a local peak of 15 at 2.7 eV. It is already over 1 at 0.3 eV, the lowest energy that is looked at, so no onset is given. A clear window, in which it stays under 1 just above the plasmon, is looked for only where the plasmon lies under 5 eV.", "Between 0.5 and 5 eV, a small sphere of it in water absorbs with its most prominent peak at 1.23 eV, where its cross-section for each volume is 14 μm² per μm³ and ε is −2.4 + 8.4i for the polarisation that absorbs most. By 5 eV that cross-section has risen further, to 41. The sphere's plasmon needs ε₁ near −3.5 and a small ε₂.", "From 7.31 eV to 7.76 eV, ε₁ is negative for one polarisation and positive for another, and that is the widest of several such stretches. But to count as hyperbolic it has to be larger in size than ε₂ in both, and no such range is 0.05 eV wide. Within that stretch it comes nearest at 7.52 eV, where ε is −1.1 + 6.6i nearly perpendicular to the ab plane and 0.44 + 7.1i at 7° from a."]}, "run_times": {"this_property": ["r²SCAN single point with independent-particle optics (8 atoms, 686 k-points, 84 bands, k·p interpolation between the k-points): 88 s on 4 vCPUs (AMD EPYC)."]}}